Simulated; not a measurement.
{"formula": "CeVBr6", "space_group": "C2/m", "property": "effective masses", "method": {"name": "r²SCAN+U+rVV10 without spin–orbit coupling or phonons, as the bare bands' conductivity masses, averaged over each edge's carriers at 300 K", "program": "The DFT code and BoltzTraP2 26.3.1", "known_error": "We have no test on magnets or on bands as narrow as its electrons', whose masses depend strongly on the functional and the U, and whose real carriers often hop as small polarons."}, "notes": ["A carrier's mass is the harmonic mean over directions.", "The distance to the next band is the least at one k-point, among the states within 0.1 eV of the edge.", "A density-of-states mass is that of one band with both spins which would hold as many carriers.", "The moments are held in their order, which a real crystal may have lost at 300 K. Another order, even of nearly the same energy, can halve or double a heavy mass.", "Values are capped at 50 mₑ. A heavier mass is only rough, and the interpolation's noise can make it far too light.", "These masses can depend strongly on the U, and with the same U two codes differed by a quarter in one of our tests. Real carriers in such a crystal may hop as small polarons, which are left out.", "Coordinates of k are in the reciprocal axes of the conventional cell.", "The remaining notes are on the crystal's structure and ground state.", "r²SCAN leaves the 4f electron of trivalent Ce at the Fermi level, which can make an insulator a metal. A partly filled 4f shell has several states in r²SCAN, and a calculation can end in one that is up to 0.1 eV per atom above the lowest.", "Beside the open 4f shell of trivalent Ce, Eu or Yb, the gap in r²SCAN+U+rVV10 usually opens at the 4f levels, and was 4 to 8 times too narrow in our tests on five oxides.", "r²SCAN+U+rVV10 can choose the wrong magnetic order, or give one to a crystal that really has none."], "caution": "Some of these results are doubtful; see the notes after them.", "structure": {"cell": {"a": 6.672, "b": 11.628, "c": 6.658, "beta": 108.36}, "sites": [["Ce", "2a", 0, 0, 0], ["V", "2d", 0, 0.5, 0.5], ["Br", "4i", 0.2537, 0, 0.7397], ["Br", "8j", 0.2284, 0.3382, 0.7344]], "relaxed_in": "r²SCAN+U+rVV10 (U = 1 eV on V)", "starting_structure": "a calculated one from the Alexandria database"}, "values": {"electron_mass_mₑ": 13, "electron_masses_by_direction_mₑ": {"along [101]": 4.7, "along b": "over 50", "along [10−1]": "over 50"}, "electron_mass_within_layers_mₑ": 9.3, "electron_density_of_states_mass_mₑ": 11, "effective_density_of_conduction_states_at_300_K_per_cm3": 8.8e+20, "conduction_bottom_at": "zone-boundary point k = (0, 1, 0)", "distance_to_the_next_conduction_band_of_its_spin_eV": 0.01, "distance_to_the_conduction_bottom_of_the_other_spin_eV": 0.39, "hole_mass_mₑ": 2.5, "hole_masses_by_direction_mₑ": {"at 11° from [10−1]": 1.8, "at 11° from [101]": 2.4, "along b": 4.7}, "hole_mass_within_layers_mₑ": 2.0, "hole_density_of_states_mass_mₑ": 1.6, "effective_density_of_valence_states_at_300_K_per_cm3": 4.9e+19, "valence_top_at": "zone-boundary point k = (0, 1, 0)", "distance_to_the_next_valence_band_of_its_spin_eV": 0.05, "distance_to_the_valence_top_of_the_other_spin_eV": 0.99}, "ground_state": {"method": "r²SCAN+U+rVV10", "program": "dft", "energy_above_hull_meV_per_atom": 99, "magnetic_order": "ferromagnetic", "kind_of_order_is_decided_in_this_method": false}, "notes_on_the_results": {"notes": ["Electrons, whose edge lies at the zone-boundary point k = (0, 1, 0): 4.74 mₑ along [101], 120 along b and 290 along [10−1], with a harmonic mean of 13.5. Within the layers the mass runs from 4.74 mₑ along [101] to 290 along [10−1], with a harmonic mean of 9.33, or 8.66 with the heavier counted as 50. Their density-of-states mass, that of one band with both spins which would hold as many carriers as all their valleys do, is 10.7 mₑ. At the edge's own wavevector, the next band of its spin lies 0.06 eV higher. Among the states within 0.1 eV of the edge, that vertical distance falls to about 0.01 eV. The other spin's edge lies about 0.39 eV higher.", "HSE06 puts the conduction bottom at Γ, so the electrons' masses may differ from these.", "HSE06 puts the valence top at Γ, so the holes' masses may differ from these.", "The gap of these bands, 0.28 eV, is well under HSE06's, 1.61, but HSE06 can overstate the gaps of such compounds, so either may be the nearer.", "The real crystal may be a metal, without these band edges.", "The conduction band may be cerium's 4f, which r²SCAN misplaces.", "The remaining notes are on the crystal's structure and ground state.", "The magnetic order is undecided, since the lowest states are too close to rank with confidence.", "The gap depends on the order: in r²SCAN+U+rVV10 and on the same k-points, another state, with opposed spins and no net moment, has a gap that is 0.05 eV wider."]}, "run_times": {"this_property": ["r²SCAN+U+rVV10 single point with band energies, 4 runs (8 atoms, 192 k-points, spin-polarised): from 87 s (bands at 76 k-points) to 2.2 min (bands at 239 k-points) on 16 vCPUs (Intel Xeon), summing to 7.3 min.", "BoltzTraP2, band interpolation and Boltzmann transport (8 atoms, 11 bands, 283 irreducible k-points): 7 s on 4 vCPUs (AMD EPYC).", "Together these used 2.0 vCPU-hours."]}}